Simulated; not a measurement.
{"formula": "SrYbF5", "space_group": "C2/c", "property": "refractive index and optical absorption", "method": {"name": "r²SCAN by independent particles, moved to HSE06's gap, without excitons, local fields, phonons or spin–orbit coupling", "program": "dft", "known_error": "We have no test on compounds of ytterbium, and in our tests on 54 other crystals with direct gaps over 1.2 eV, it missed the refractive index measured below the gap by 3% on average."}, "notes": ["Spin–orbit coupling, which is left out, splits a partly filled f shell, and may change the gap and this spectrum markedly.", "The onsets share the error of HSE06's gap. We have no test on such magnets, and in our tests on 44 magnetic insulators of 3d metals HSE06 missed the measured gap by 0.7 eV on average.", "Coordinates of k are in the reciprocal axes of the conventional cell.", "The remaining notes are on the crystal's structure and ground state.", "r²SCAN binds trivalent Yb too weakly, by about 0.6 eV for each Yb atom beyond its usual error, and divalent YbCl₂ by 0.4, in our tests against measurement. It also puts Yb's filled 4f levels too high, which narrows the gap of a compound of divalent Yb or closes it.", "Beside the open 4f shell of trivalent Ce, Eu or Yb, the gap in r²SCAN usually opens at the 4f levels, and was 4 to 8 times too narrow in our tests on five oxides.", "With spin–orbit coupling a gap in r²SCAN is usually too narrow, so it needn't be nearer the real one than the gap without.", "r²SCAN can choose the wrong magnetic order, or give one to a crystal that really has none."], "caution": "Some of these results are doubtful; see the notes after them.", "values": {"refractive_index_at_long_wavelengths": 1.47, "electronic_permittivity": 2.15, "refractive_index_at_589_nm": 1.47, "refractive_index_at_589_nm_by_polarisation": {"at 41° from a": 1.46, "at 44° from c": 1.47, "along b": 1.48}, "birefringence_at_long_wavelengths": 0.017, "birefringence_at_589_nm": 0.017, "abbe_number": 160, "onset_of_direct_absorption_at_1_per_μm_eV": 6.61, "onset_above_band_gap_eV": 0.03, "onset_of_direct_absorption_at_10_per_μm_eV": 13.61, "direct_absorption_at_589_nm_per_μm": 0, "efficiency_of_an_ideal_solar_cell_0.5_μm_thick_by_direct_absorption_percent": 0.0}, "structure": {"cell": {"a": 4.265, "b": 15.532, "c": 5.627, "beta": 93.24}, "sites": [["Sr", "4e", 0, 0.1756, 0.25], ["Yb", "4e", 0, 0.4245, 0.25], ["F", "4e", 0, 0.8784, 0.25], ["F", "8f", 0.01, 0.3116, 0.0032], ["F", "8f", 0.2327, 0.4623, 0.6015]], "relaxed_in": "r²SCAN", "starting_structure": "a guess, made by putting other elements into another crystal's structure, and relaxing or resizing it with learned potentials"}, "ground_state": {"method": "r²SCAN", "program": "dft", "energy_above_hull_meV_per_atom": 0, "magnetic_order": "ferromagnetic", "kind_of_order_is_decided_in_this_method": false}, "notes_on_the_results": {"notes": ["The shift to HSE06's gap, of 5.36 eV, is probably set by d or f levels. It would then be false for the other transitions, and this spectrum far from the real one.", "Every transition is moved up by 5.36 eV, which makes the least direct gap 6.59 eV, as in HSE06. That is also its band gap, to within 0.02 eV.", "The transition across r²SCAN's least direct gap, at the zone-boundary point k = (0, 1, 0), is forbidden or nearly so: its Kane energy 2|p|²/m is under 0.01 eV. No transition at that point up to 3.0 eV higher has a mean Kane energy of 1 eV.", "The polarisations' onsets lie close together: their spread, from where one reaches 1 per μm to where all do, is 0.07 eV.", "Up to 14 eV, the mean ε₂, smoothed by 0.1 eV, has a peak of 0.23 at 8.6 eV.", "The shift exceeds the gap that it corrects, so the strength of the absorption near the edge is uncertain. Where that absorption is strong, the index is uncertain too, even at long wavelengths. In a magnet one shift for all transitions is crude, and those within an ion's own shell, which colour many such crystals, are missing. r²SCAN misplaces the f levels of Yb, so the transitions from or to them are unreliable.", "The remaining notes are on the crystal's structure and ground state.", "The magnetic order is undecided, since the lowest states are too close to rank with confidence."]}, "run_times": {"this_property": ["HSE06 single point with band energies (14 atoms, 36 k-points, bands at 6 k-points, spin-polarised): 2.6 min on 16 vCPUs (AMD EPYC).", "r²SCAN single point with independent-particle optics, 2 runs (14 atoms, 216 k-points, spin-polarised): 72 s (1 k-point for the optics, 39 empty bands) and 13 min (61 empty bands, k·p interpolation between the k-points) on 16 vCPUs.", "Together these used 4.5 vCPU-hours."]}}